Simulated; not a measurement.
{"formula": "Cr2N", "space_group": "P-31m", "property": "relaxed structure and ground state", "method": {"name": "r²SCANh", "program": "dft", "in_general": "The crystal is relaxed with density functional theory in a plane-wave PAW code, using r²SCANh, a hybrid of r²SCAN with a tenth of exact exchange, with spin. DFT starts from a learned potential's guess (PET-MAD or PET-OMat) where that lies near the starting structure, and from the starting structure too where the guess goes far. A few collinear magnetic orders are tried wherever a moment survives, and the relaxation keeps the starting symmetry unless such an order lowers it. All this is at 0 K, for perfectly ordered crystals, without zero-point energy, spin–orbit coupling, a Hubbard U or long-range dispersion forces. Here r²SCAN relaxes each crystal first and searches its magnetic orders. r²SCANh then relaxes it again on a coarser k-mesh, and its energy is corrected to the usual mesh by the change that r²SCAN shows between the two. That leaves an error of about 2 meV per atom in an insulator, and up to 20 in a metal. Where both functionals give a crystal no moments and a gap of over 0.15 eV, and r²SCAN shows that the coarser mesh displaces its structure, that is corrected in the same way."}, "notes": ["r²SCANh began from r²SCAN's result, and ran on a coarser k-mesh. Its energy is corrected to the usual mesh by the change that r²SCAN shows between the two, which in a metal leaves it uncertain by 5 to 20 meV per atom."], "structure": {"cell": {"a": 4.964, "c": 4.593}, "sites": [["Cr", "6k", 0.3318, 0, 0.2477], ["N", "1a", 0, 0, 0], ["N", "2d", "1/3", "2/3", 0.5]], "relaxed_in": "r²SCANh", "starting_structure": "a measured one from the Crystallography Open Database", "before_relaxation": {"space_group": "P-31m", "cell": {"a": 4.811, "c": 4.477}, "sites": [["Cr", "6k", 0.333, 0, 0.2491], ["N", "1a", 0, 0, 0], ["N", "2d", "1/3", "2/3", 0.5]]}}, "values": {"volume_Å3_per_atom": 10.89, "density_g_per_cm3": 6.0, "formation_energy_eV_per_atom": -0.363, "band_gap_eV": 0.0, "magnetic_order": "ferrimagnetic", "net_spin_moment_μB_per_formula_unit": 0.16, "largest_atomic_spin_moment_μB": 2.57}, "measured": ["Measured at an unlisted temperature: a = 4.811 Å and c = 4.477 Å (Cabana et al., Inorganic Chemistry, 2004; COD 4311894). The relaxed volume is 9.2% larger. In the measured cell, the relaxed fractional coordinates put every atom within 0.01 Å of its measured place."], "notes_on_the_results": {"notes": ["Relaxed Cr₂N: space group P-31m, 9 atoms in the primitive cell, 10.89 Å³ per atom, 6.00 g/cm³", "Neighbours: Cr has 3 N (1 at 2.00 and 2 at 2.02 Å) and 12 Cr at 2.81 to 2.87 Å. N1 has 6 Cr at 2.00 Å [NCr₆ octahedron]. N2 has 6 Cr at 2.02 Å [NCr₆ octahedron].", "Formation energy: −0.363 eV per atom, from antiferromagnetic bcc Cr (space group Im-3m) and N₂ molecules.", "Magnetism: ferrimagnetic, with a net moment of 0.16 μB per formula unit (μ₀M = 0.059 T). Spins are opposed in 2/3 of the Cr–Cr pairs at 2.81 Å and in 2/3 at 2.85 Å. The pairs that N bridges at over 140° are Cr–N–Cr at 4.00 Å (180°) and 4.05 Å (180°), all parallel. The moments within atomic spheres, whose radii are about 0.4 of each atom's shortest bond and so grow with it, are Cr −2.45 to 2.57, N1 ±0.13, N2 ±0.12 μB. r²SCAN searched the magnetic orders from 29 collinear starts, and its best with opposed spins was then relaxed in r²SCANh, as were parallel spins. In r²SCANh it lies 509 meV per Cr below them, give or take 30 on these k-meshes. In r²SCAN itself, the best order with opposed spins lies 217 meV per Cr below parallel spins.", "This order strains the crystal by up to 0.5% and shifts atoms by up to 0.09 Å, which is averaged out in the structure above. Before that averaging, 2/3 of Cr has 3 N (1 at 2.00, 1 at 2.02 and 1 at 2.03 Å) and 1/3 has 3 N at 2.01 Å.", "r²SCAN had relaxed the crystal to 10.27 Å³ per atom.", "Band gap (r²SCANh): none, so it is a metal. The run keeps the crystal's symmetry, so it would miss a gap that needs orbitals or charges to order."]}, "run_times": {"this_calculation": ["r²SCAN single point, 8 runs (9 atoms): from 9 s (150 k-points, spin-polarised) to 37 s (8×8×8 k-mesh, spin-polarised, light settings) on 4 vCPUs, summing to 3.1 min.", "r²SCAN single point, 27 runs (spin-polarised): from 4 s (18 atoms, 256 k-points, light settings) to 38 s (9 atoms, 8×8×8 k-mesh, light settings) on 16 vCPUs, summing to 5.7 min.", "r²SCAN relaxation, 9 runs (spin-polarised): from 6 s (9 atoms, 8×8×8 k-mesh, 6 steps) to 43 s (18 atoms, 320 k-points, 8 steps) on 16 vCPUs, summing to 2.7 min.", "r²SCAN single point, 3 runs (spin-polarised): from 58 s (18 atoms, 96 k-points) to 1.8 min (9 atoms, 8×8×8 k-mesh, light settings) on 16 vCPUs, summing to 4.4 min.", "r²SCAN single point (9 atoms, 8×8×8 k-mesh, spin-polarised, light settings): 1.9 min on 4 vCPUs (Intel Xeon).", "r²SCANh single point, 8 runs (spin-polarised): from 5.9 min (9 atoms, 192 k-points) to 56 min (18 atoms, 96 k-points) on 16 vCPUs, summing to 3.1 h.", "PBEsol+U single point, 16 runs (spin-polarised): from 6 s (9 atoms, 36 k-points) to 34 s (18 atoms, 18 k-points) on 4 vCPUs, summing to 4.3 min.", "PBEsol+U search for the lowest filling of the orbitals, 4 runs (spin-polarised, light settings): from 8 s to 27 s (both of those: 18 atoms, 18 k-points) on 4 vCPUs (AMD EPYC), summing to 88 s.", "r²SCANh relaxation, 2 runs (18 atoms, 96 k-points, spin-polarised): 2.0 h (10 steps) and 4.9 h (14 steps) on 16 vCPUs (AMD EPYC).", "Together these used 165 vCPU-hours."]}}